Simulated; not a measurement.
{"formula": "Cr3Rh5", "space_group": "Cmmm", "property": "magnetocrystalline anisotropy and orbital moments", "method": {"name": "r²SCAN with spin–orbit coupling, in the projected form, by second variation, summed by tetrahedra", "program": "dft", "known_error": "On 20 ferromagnetic metals in our tests, given their measured structures and orders, it had the measured easy direction for 16 and the anisotropy constant within a factor of two for 10, but another order can reverse its sign. r²SCAN has no unique form for spins that can tilt. On 60 random magnets with small cells, in the DFT code but with smearing, older PAW data and coarser k-meshes, the spin–orbit part in its multicollinear form, which we trust less, differed from the projected form's by a median of 21%, and had the other sign for 6. In the projected form, second variation came within 10% of self-consistent runs for 56 of the 58 of those that had both."}, "notes": ["The anisotropy is for 0 K, and includes the dipolar energy. We haven't tested the orbital moments against measurements.", "The remaining notes are on the crystal's structure and ground state.", "r²SCAN puts the magnetic metals Cr, Fe and Co too low in energy beside many of their compounds, so one that has been made can seem unstable, most of all where that element is among its competing phases.", "r²SCAN can give a metal moments that are too large, or that the real one lacks, and can choose the wrong order.", "r²SCAN's large moments on Cr made several metals' volumes over 5% too large in our tests."], "values": {"anisotropy_constant_MJ_per_m3": 0.33, "anisotropy_energy_meV_per_magnetic_atom": 0.075, "easy_axis": "b", "hard_axis": "a", "direction_is_clear_of_the_k_point_error": true, "spin_magnetisation_T": 0.16, "orbital_moments_μB": {"spins along b": {"Cr1": 0.016, "Cr2": 0.004, "Rh1": 0.065, "Rh2": 0.027, "Rh3": 0.018}, "spins along c": {"Cr1": 0.013, "Cr2": 0.006, "Rh1": 0.06, "Rh2": 0.018, "Rh3": 0.027}}}, "structure": {"cell": {"a": 7.46, "b": 7.625, "c": 3.822}, "sites": [["Cr", "2a", 0, 0, 0], ["Cr", "4j", 0, 0.2567, 0.5], ["Rh", "2b", 0.5, 0, 0], ["Rh", "4e", 0.25, 0.25, 0], ["Rh", "4h", 0.2452, 0, 0.5]], "relaxed_in": "r²SCAN", "starting_structure": "a calculated one from the Alexandria database"}, "ground_state": {"method": "r²SCAN", "program": "dft", "energy_above_hull_meV_per_atom": 7, "magnetic_order": "ferrimagnetic"}, "notes_on_the_results": {"notes": ["In the calculated order, spins are opposed in all of the Cr1–Cr2 pairs at 2.74 Å and in none of the Cr2–Cr2 pairs at 3.71 Å. An element's sites are numbered as they come in the structure. The real crystal's pattern can be another.", "Spin–orbit coupling is added to the collinear state by second variation. In r²SCAN the spin moments within atomic spheres are Cr1 −2.86, Cr2 2.82, Rh1 −0.57, Rh2 −0.23, Rh3 −0.21 μB. The magnetic atoms are taken to be those of Cr1 and Cr2.", "The easiest direction is b. Spins along c cost 0.075 meV per magnetic atom more, and along a, the hardest, 0.396. The barrier between the first two is K = 0.331 MJ/m³, to within about 0.045 from the k-points and how they are summed.", "In meV per magnetic atom, the energy along c less that along b is made of +0.073 from spin–orbit coupling in second variation with smearing, +0.006 from removing the smearing and −0.004 from the dipolar fields between the atoms (without a sample's shape). Half the change in each element's spin–orbit energy is Cr +0.009, Rh +0.048. That splits what two elements cause together equally between them, and would add up to the first part if second order were exact.", "Orbital moments are means over a site's atoms, projected on orthogonalised (Löwdin) atomic orbitals, in second variation, and positive where parallel to the atom's spin.", "The anisotropy field 2|K|/M would be 5.2 T and the hardness 4.01, but no field, magnetic hardness or energy product is given as a value where μ₀M is under 0.2 T.", "The dipolar part is summed over the spin density of the run without spin–orbit coupling. It leaves out each atom's field on itself, taking an atom to be all the points that lie nearest to it.", "In its projected form, r²SCAN sees the spin density only along the direction that is being tested, so a tilt of the spins away from that direction has no exchange field.", "The finest k-mesh has 3,456 points. The directions' energies are summed on it by tetrahedra, which have no smearing but converge more slowly with the k-mesh. The density, the spin and orbital moments and the elements' shares have a Gaussian smearing of 0.1 eV. The PAW data and the cutoff, of 528 eV, are the defaults of the DFT code.", "The remaining notes are on the crystal's structure and ground state.", "Another structure of this formula, one built by analogy with a form of V₃Rh₅, in space group Amm2, lies 7 meV per atom below the crystal."]}, "run_times": {"this_property": ["r²SCAN single point (8 atoms, 432 k-points, spin-polarised): 49 s on 4 vCPUs (Intel Xeon).", "NumPy and SciPy, dipolar sum over the spin density: 6 s on 4 vCPUs (Intel Xeon).", "r²SCAN single point with force-theorem magnetic anisotropy, continued from the converged state (8 atoms, 432 k-points, 3,456-point k-mesh for the non-self-consistent bands, spin-polarised): 8.6 min on 4 vCPUs (Intel Xeon).", "Together these used 38 vCPU-minutes."]}}